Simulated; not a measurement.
{"formula": "Y2Sc3Sn4", "space_group": "P2_1/c", "property": "orbital make-up of the electronic states", "method": {"name": "r²SCAN, with Löwdin's projections of the states", "program": "our DFT code", "known_error": "In our tests on 61 crystals, our DFT code and VASP agreed within 0.05 eV on a centre and 1 point on a share nine times in ten, but another choice of orbitals often changes a share by 10 to 60% of itself, and typically moves a centre by 0.1 eV, or by 0.3 for an early metal's d and 0.7 for a metal's p."}, "notes": ["Our DFT code projects the states on free atoms' orbitals, made orthogonal by Löwdin's method, and our own script averages over energy, so counts and shares are approximate.", "A shell's centre is the mean energy of the middle 80% of its filled states, over all its element's atoms, and its marks are the means around their 10% and 90% points. Its count includes its share of the bonds, so a formally empty shell has one too.", "Energies are from the Fermi level, and states are counted down to −17 eV. A shell may have gaps between its marks, so its centre is a mean and needn't be a level. Weight in a distant band can pull a mark far out, and the centre too.", "Densities of states are of both spins, and are converged to about 5%, except beside narrow peaks and in dips. Those at the Fermi level are averaged over about 0.1 eV, so beside a steep edge they take in its tail.", "The rest of the states lies in shells that aren't named, such as most elements' outer s, or in no orbital, as between the atoms. Most metals' empty p shells aren't projected on, so their neighbours' counts and shares take in part of that weight.", "The d shells of Y and Sc are wide enough to take in part of the neighbours' states, so their weight in the filled states and at the Fermi level can be too high.", "These states are calculated without spin–orbit coupling, which would split Sn 5p."], "structure": {"cell": {"a": 7.962, "b": 7.92, "c": 7.702, "beta": 110.94}, "sites": [["Y", "4e", 0.3076, 0.1785, 0.443], ["Sc", "2a", 0, 0, 0], ["Sc", "4e", 0.2514, 0.6621, 0.2602], ["Sn", "4e", 0.0065, 0.1375, 0.6394], ["Sn", "4e", 0.4147, 0.5428, 0.6621]], "relaxed_in": "r²SCAN", "starting_structure": "a calculated one from the Alexandria database"}, "values": {"filled_shells": {"Y 4d": {"electrons_per_atom": 2.1, "centre_eV": -1.99, "lower_mark_eV": -6.3, "upper_mark_eV": -0.3}, "Sc 3d": {"electrons_per_atom": 1.8, "centre_eV": -1.53, "lower_mark_eV": -5.0, "upper_mark_eV": -0.2}, "Sn 5s": {"electrons_per_atom": 1.4, "centre_eV": -7.53, "lower_mark_eV": -8.8, "upper_mark_eV": -5.3}, "Sn 5p": {"electrons_per_atom": 3.2, "centre_eV": -2.23, "lower_mark_eV": -4.3, "upper_mark_eV": -0.8}}, "states_at_the_fermi_level_per_eV_per_atom": 0.48, "mean_states_per_eV_per_atom_in_ranges_from_the_fermi_level": {"−1.5 to 0 eV": 0.66, "−0.3 to 0 eV": 0.61, "0 to 0.3 eV": 0.46, "0 to 1.5 eV": 0.62}, "shares_at_the_fermi_level_percent": {"Sc 3d": 50, "Y 4d": 22, "Sn 5p": 22, "Sn 5s": 2, "the rest": 5}, "states_at_the_fermi_level_per_eV_per_atom_of_its_element": {"Y 4d": 0.48, "Sc 3d": 0.72, "Sn 5s": 0.016, "Sn 5p": 0.24}}, "ground_state": {"method": "r²SCAN", "program": "our DFT code", "energy_above_hull_meV_per_atom": 0, "magnetic_order": "none"}, "notes_on_the_results": {"notes": ["Within 1.5 eV of the Fermi level the density of states, per eV and atom and averaged over about 0.1 eV, is highest (1.06) at −1.35 eV. It stays above half of that from −2.68 to −0.83 eV, which reaches beyond those 1.5 eV. Within 1.5 eV of the Fermi level it is lowest (0.26) at +1.15 eV."]}, "run_times": {"this_property": ["Our DFT code, r²SCAN single point with density of states (18 atoms, 5×5×5 k-mesh, 9×9×9 k-mesh for the density of states): 2.0 min on 16 vCPUs (AMD EPYC)."]}}